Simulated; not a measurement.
{"fragment": "Al(C2H5)3I", "formula": "AlC6H15I", "face": "θ-CuAl₂(001)", "about": "Part of a network of reactions for the thermal atomic layer deposition of CuAl2 on itself. The slab was cut from the crystal at rev-vdW-DF2's lattice (a = 6.044, c = 4.870 Å), and is 7.1 Å thick, with its lowest 55% of atoms held and Al outermost. In rev-vdW-DF2 it had the lowest surface energy of 29 endings of 9 low-index faces that aren't polar, each in its smallest cell, at chemical potentials midway between those of the film's equilibria with its two neighbouring solids. In rev-vdW-DF2's tests of this slab with Cl, CO and an adatom, a finer k-mesh than the energies' moved an energy of adsorption by up to 0.07 eV (5.8%), a wider cell (where the site was the same) by 0.02 eV (1.8%), and more held layers by 0.10 eV (8.0%), where the percentages are of those energies' mean size. The film is taken to be this form of the crystal, though it may grow in another, or be amorphous.", "method": "Plane-wave PAW DFT. rev-vdW-DF2 made the structures and vibrations, from starts that learned potentials proposed, and r²SCAN+rVV10, optB88-vdW and RPBE are single points on those structures. optB88-vdW is close kin to rev-vdW-DF2, so their agreement shows little, and RPBE has no dispersion, so it binds large fragments too weakly. A star marks what is adsorbed. Each fragment is alone in its cell on a clean face, where a film that grows is crowded and rough. Energies are electronic, with no zero-point energy unless they say so. The slab is Al64Cu24, with its lowest 48 atoms held, in a cell of 1.46 nm² by 27.5 Å, with a dipole correction. Its k-mesh is 3×3 for structures and 3×3 for energies, which are extrapolated from a Gaussian smearing of 0.2 eV. Each energy had a search for lower electronic states. rev-vdW-DF2's also tested for a magnet, and the other methods have spin only where it found one. Free molecules and solids were relaxed in rev-vdW-DF2 too, in cells and meshes of their own, and each method has one cutoff for them and the slab. Atoms count as bonded within 1.22 times the sum of their covalent radii plus 0.1 Å, and hollows of different stacking aren't told apart. Wavenumbers are with the slab held still, so by the reduced mass the stretch of a bond to one of its atoms is too low, by up to about half where that atom is much the lighter.", "search": "The learned potential PET-MAD relaxed 112 starts, which were made by docking it at random sites. It then tried 96 changes to the lowest. Another learned potential relaxed 144 more starts. DFT relaxed 5 of the proposed structures.", "known_errors": ["Against 9 binding energies of H, O and small molecules on Ru, Rh and Ir, derived from measurements, the mean absolute error was 0.33 eV (29% of the mean size) in rev-vdW-DF2, 0.49 (43%) in r²SCAN+rVV10, 0.33 (29%) in optB88-vdW and 0.29 (25%) in RPBE. In rev-vdW-DF2, all of them were too strong. RPBE's error is mostly that of NH₃ and two alkanes, which it binds too weakly or not at all. In rev-vdW-DF2, 7 differences between them of over 0.2 eV (0.61 on average) were 25% off, and 100% had the right sign. So rev-vdW-DF2 missed our pass mark (0.2 eV and 25%, with differences under 50% off and 85% right in sign). Trends between faces are barely tested. No measured case had a halogen, a precursor or a large ligand, or was on Mo or a compound.", "In all 26 whole reactions that were checked against tabulated enthalpies (of metal halides, carbonyls and RuO₄), all four methods put the way from the gaseous precursor to the film too far uphill, by a mean 1.6 to 1.9 eV a molecule (47% to 57% of the mean size). Their spread doesn't show this error, and how it's shared among the steps is unknown.", "A random 75 early fragments were searched again, about three times as hard and from another seed. In rev-vdW-DF2 that found a state over 0.1 eV lower (3% of a mean formation energy) in 6 of them, by at most 0.8 eV. The larger ones among them had had about 50 to 65 starts on PET-MAD, where later ones have 112."], "first_starts_that_became_something_else_on_PET-MAD": {"Al(C2H5)3* + I*": 33, "Al(C2H5)2I* + C2H5*": 18, "Al(C2H5)2* + C2H5* + I*": 7}, "formation_energy_eV": {"reaction": "Al(solid) + 6 CH4(g) + HI(g) → Al(C2H5)3I* + 5 H2(g)", "rev-vdW-DF2": 1.61, "r²SCAN+rVV10": 1.97, "optB88-vdW": 1.21, "RPBE": 3.52, "range": "2.31 eV, 111% of their mean size (0.76 eV without RPBE)", "signs": "agree"}, "in_rev-vdW-DF2": {"bonded": "C to 1 Al; I to 1 Al", "bonds_to_the_slab_Å": {"C16–Al(s)": [2.51], "I23–Al(s)": [2.78]}, "own_bonds_Å": {"Al1–C2": 1.98, "C2–C5": 1.54, "Al1–C9": 1.98, "C9–C12": 1.54, "Al1–C16": 2.04, "C16–C19": 1.52, "Al1–I23": 2.8}, "bader_charge_e": -0.84, "bader_charges_e": {"Al1": 2.22, "C2": -0.64, "C5": 0.03, "C9": -0.65, "C12": 0.03, "C16": -0.7, "C19": 0.01, "I23": -0.74}, "work_function_eV": {"clean": 4.06, "with_it": 4.31}, "largest_move_of_a_slab_atom_Å": 0.29, "poses_and_their_eV_above_it_on_the_structures_mesh": [["C to 1 Al; I to 1 Al", 0.0], ["I to 1 Al", 0.02], ["I to 1 Al", 0.05]], "structure_Å": "Al1 0.00 0.00 4.25; C2 -1.89 -0.24 4.79; H3 -2.20 0.61 5.43; H4 -1.95 -1.13 5.45; C5 -2.88 -0.40 3.62; H6 -2.63 -1.27 3.00; H7 -3.92 -0.54 3.96; H8 -2.87 0.49 2.96; C9 1.54 0.18 5.49; H10 1.51 -0.66 6.21; H11 1.41 1.08 6.11; C12 2.90 0.21 4.79; H13 3.10 -0.71 4.22; H14 2.97 1.05 4.07; H15 3.74 0.33 5.50; C16 0.48 -1.20 2.67; H17 1.45 -0.78 2.35; H18 -0.36 -0.93 1.98; C19 0.51 -2.65 3.12; H20 1.19 -2.79 3.97; H21 -0.49 -2.98 3.44; H22 0.85 -3.37 2.34; I23 0.02 2.46 2.92; Al(s) 0.83 -1.33 0.19; Al(s) -0.20 1.75 0.24"}, "run_times": ["a search for a fragment's poses with the learned potential PET-MAD (111 atoms): 938 s on 16 vCPUs (AMD EPYC).", "relaxations with a learned potential, and not DFT (111 atoms): 43 s on one shared H100.", "rev-vdW-DF2 relaxation of a slab, 6 runs (88 to 111 atoms): 45 to 424 s each on 16 vCPUs (AMD EPYC).", "rev-vdW-DF2 single point on a slab, with a search for lower electronic states, 4 runs (88 to 111 atoms): 40 to 549 s each on 16 vCPUs (AMD EPYC).", "r²SCAN+rVV10 single point on a slab, with a search for lower electronic states, 2 runs (88 to 111 atoms): 124 to 170 s each on 16 vCPUs (AMD EPYC).", "optB88-vdW single point on a slab, with a search for lower electronic states, 2 runs (88 to 111 atoms): 44 to 56 s each on 16 vCPUs (AMD EPYC).", "RPBE single point on a slab, with a search for lower electronic states, 2 runs (88 to 111 atoms): 32 to 41 s each on 16 vCPUs (AMD EPYC).", "rev-vdW-DF2 force constants of an adsorbate by finite differences in the DFT code, 4 runs (111 atoms): 723 to 1,263 s each on 16 vCPUs (AMD EPYC)."]}